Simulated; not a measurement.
{"formula": "Na3La2US6", "space_group": "C2/m", "property": "electric field gradients and quadrupole couplings", "method": {"name": "r²SCAN", "program": "dft", "known_error": "In our tests on 74 crystals, none a known magnet or with a U, 83 quadrupole couplings lay typically 10% from the measured ones, but small ones can be far off, and in four salts with nearly degenerate d orbitals Fe's Mössbauer splittings were mostly 1.6 to 3 times too large."}, "notes": ["The gradients are for atoms at rest. Vzz is the tensor's principal value of largest size. A coupling is the size of eQVzz/h, for the isotope's tabulated quadrupole moment Q (Stone, IAEA, INDC(NDS)-0833, 2021). A site's number counts its element's sites in the structure's order.", "Spin–orbit coupling is left out, which can move the gradients at and beside U. In our tests it moved some heavy elements' by next to nothing, and Bi's in Bi₂Se₃ by over half.", "The gradients are those of the magnetic state, whose order, uneven filling of the orbitals or slight distortion can give a site a gradient or an asymmetry that the structure's symmetry forbids. Where it makes a site's atoms differ, the largest is given. An NQR line leaves out the hyperfine field of that order, which would split it.", "The remaining notes are on the crystal's structure and ground state.", "A partly filled 5f shell has several states in r²SCAN, and a calculation can end in one that is up to 0.1 eV per atom above the lowest, with another gap and another ranking of the magnetic orders.", "The ground state's moments on uranium are the spins alone, without the orbital moments that spin–orbit coupling brings. The real moments on uranium, and their order, may be quite different, or they may vanish.", "r²SCAN puts the filled 5f levels of uranium too high and the empty ones too low, so the real gap may be much wider than r²SCAN's.", "With spin–orbit coupling a gap in r²SCAN is usually too narrow, so it needn't be nearer the real one than the gap without.", "r²SCAN can choose the wrong magnetic order, or give one to a crystal that really has none."], "values": {"sites": {"Na1": {"Vzz_1e21_V_per_m2": -0.192, "asymmetry": 0.27, "Vzz_axis": "towards a neighbouring S", "isotope": "23Na", "quadrupole_coupling_size_MHz": 0.483, "highest_NQR_line_MHz": 0.244}, "Na2": {"Vzz_1e21_V_per_m2": 0.097, "asymmetry": 0.28, "Vzz_axis": "towards a neighbouring S", "isotope": "23Na", "quadrupole_coupling_size_MHz": 0.243, "highest_NQR_line_MHz": 0.123}, "La": {"Vzz_1e21_V_per_m2": 4.85, "asymmetry": 0.15, "isotope": "139La", "quadrupole_coupling_size_MHz": 24.2, "highest_NQR_line_MHz": 5.17}, "U": {"Vzz_1e21_V_per_m2": null}, "S1": {"Vzz_1e21_V_per_m2": 0.42, "asymmetry": 0.41, "isotope": "33S", "quadrupole_coupling_size_MHz": 0.707, "highest_NQR_line_MHz": 0.363}, "S2": {"Vzz_1e21_V_per_m2": -0.173, "asymmetry": 0.72, "isotope": "33S", "quadrupole_coupling_size_MHz": 0.29, "highest_NQR_line_MHz": 0.157}, "S3": {"Vzz_1e21_V_per_m2": -0.6, "asymmetry": 0.42, "isotope": "33S", "quadrupole_coupling_size_MHz": 1.0, "highest_NQR_line_MHz": 0.517}}}, "structure": {"cell": {"a": 17.929, "b": 4.183, "c": 8.202, "beta": 101.59}, "sites": [["Na", "2a", 0, 0, 0], ["Na", "4i", 0.3334, 0, 0.6678], ["La", "4i", 0.3342, 0, 0.169], ["U", "2c", 0, 0, 0.5], ["S", "4i", 0.1611, 0, 0.5855], ["S", "4i", 0.1691, 0, 0.0765], ["S", "4i", 0.4985, 0, 0.2642]], "relaxed_in": "r²SCAN", "starting_structure": "a calculated one from the Alexandria database"}, "ground_state": {"method": "r²SCAN", "program": "dft", "energy_above_hull_meV_per_atom": 5, "magnetic_order": "antiferromagnetic"}, "notes_on_the_results": {"notes": ["In 10²¹ V/m², Vzz comes out as +10.4 (asymmetry 0.07) at U. That isn't given as a value, since the f shell may be partly filled, and this calculation can't be relied on for which of its orbitals are filled."]}, "run_times": {"this_property": ["r²SCAN single point with electric field gradients (24 atoms, 96 k-points, spin-polarised): 18 min on 16 vCPUs (Intel Xeon)."]}}